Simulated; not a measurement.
{"formula": "TlLaGeSe4", "space_group": "Pbca", "property": "point defect", "of": {"defect": "N on Se's site", "site": ["Se", "8c", 0.0932, 0.6605, 0.7031]}, "method": {"name": "DD-RSH-CAM supercell at one k-point, with the atoms held where r²SCAN+rVV10 left them after a search in PBEsol, and corrected for its size", "program": "VASP 6.6.1, with our DFT code for the band gap and the permittivities, and pydefect 0.10.1 for the correction", "known_error": "Four deep acceptors' levels were 0.4 to 1.2 eV deeper than measured."}, "notes": ["VASP then ran DD-RSH-CAM on four of the defect's structures and on the perfect cell, with the atoms held. Those are the states that were stable in r²SCAN or might become so, and the hybrid hasn't tested any other charge. The valence-band top is the perfect cell's highest level, moved by r²SCAN's step from its k-point to the true top, and the gap of 2.2 eV is DD-RSH-CAM's by our DFT code. These values leave out spin–orbit coupling, which narrows the ground state's gap by 0.13 eV. DD-RSH-CAM's share of exact exchange falls from 100% at short range to 13% at long range, which is the inverse of the crystal's electronic permittivity, and is half way between at 0.4 Å.", "Only the nearest neighbours are listed, so longer bonds may be left out.", "The remaining notes are on the crystal's structure and ground state.", "The gap in r²SCAN+rVV10 is typically 20 to 30% too narrow, by our tests.", "With spin–orbit coupling a gap in r²SCAN+rVV10 is usually too narrow, so it needn't be nearer the real one than the gap without."], "caution": "Some of these results are doubtful; see the notes after them.", "values": {"host_band_gap_eV": 2.21, "stable_charges": [1, -1], "further_charges_may_be_stable": true, "transition_levels": [{"charges": "+1/-1", "above_valence_band_eV": 0.44, "below_conduction_band_eV": 1.77}]}, "structure": {"cell": {"a": 7.132, "b": 19.116, "c": 11.54}, "sites": [["Tl", "8c", 0.1695, 0.1969, 0.2476], ["La", "8c", 0.2277, 0.0664, 0.8935], ["Ge", "8c", 0.2158, 0.1134, 0.5564], ["Se", "8c", 0.0331, 0.685, 0.0015], ["Se", "8c", 0.0726, 0.5844, 0.4069], ["Se", "8c", 0.0932, 0.6605, 0.7031], ["Se", "8c", 0.1232, 0.0047, 0.6411]], "relaxed_in": "r²SCAN+rVV10", "starting_structure": "a measured one from the Crystallography Open Database"}, "ground_state": {"method": "r²SCAN+rVV10", "program": "our DFT code", "energy_above_hull_meV_per_atom": 0, "magnetic_order": "none"}, "notes_on_the_results": {"notes": ["Charges from +1 to −1 were calculated, in a supercell of 112 atoms whose images lie 13.6 Å apart. There, at one mean-value k-point, away from Γ, VASP relaxed twelve defect structures with PBEsol, and then, with r²SCAN+rVV10, the best at each charge that the defect held. A relaxation stops, often at its first step in the second functional, once it is predicted to gain under 4 meV more in the first or 8 meV in the second, and that gain is counted. One that runs out of steps may have up to 50 meV left. The size correction (after Kumagai and Oba) uses a static permittivity taken as 14.4 to 19.1 by axis. In our DFT code's perturbation theory with r²SCAN a polar vibration is too near zero in frequency to fix the permittivity, and that vibration is taken as real and very soft. Of three sites it is on the one that is lowest at a charge of −1, by 0.19 and 0.39 eV in PBEsol. Its other charges were started only there, and on another site its levels may differ. Of the four sites that Se has, only three were calculated.", "As the Fermi level rises through the gap, the defect's charge goes from +1 to −1. (+1/−1) lies 0.44 eV above the valence-band top and 1.77 eV below the conduction-band bottom. It takes more than one electron at once, but there the charge 0 lies 0.01 eV higher, so near that a negative U isn't shown.", "Counting from the valence-band top, the study from r²SCAN+rVV10's energies, in HSE06's gap of 2.0 eV, has (+1/0) at 0.15 eV; (0/−1) at 0.23 eV. That puts (+1/0) 1.84 eV and (0/−1) 1.76 eV below HSE06's conduction-band bottom. That study's energy at a charge of 0 isn't plain r²SCAN's, whose self-interaction tends to spread a carrier. The trapped hole's energy is taken from its orbital, as calculated in the same structure without that carrier.", "At a charge of −1, it has 1 Ge at 1.83 Å and 2 La at 2.43 Å, where Se had 1 Ge at 2.35 Å and 2 La at 3.12 Å, and lies 0.8 Å off the site, and one Tl atom has moved 1.2 Å towards the defect's site. At a charge of +1, it has 1 Ge at 1.91 Å, 1 Se at 1.91 Å and 2 La at 2.58 to 2.80 Å, where Se had 1 Ge at 2.35 Å and 2 La at 3.12 Å, and lies 0.9 Å off the site, and one Se atom has moved 1.7 Å towards the defect's site.", "At a charge of +1 at least one starting structure didn't settle, or rearranged the whole cell, and is left out.", "The remaining notes are on the crystal's structure and ground state.", "The ground state's band edges weren't searched for again with spin–orbit coupling, so its gap with that may be too wide."]}, "run_times": {"this_property": ["Our DFT code, r²SCAN DFPT permittivity and Born charges with their ground state (56 atoms, 12 k-points, further k-points of its own for the field's response): 8.0 min on 16 vCPUs (Intel Xeon).", "Our DFT code, RPA@r²SCAN dielectric matrix at one q-point with its ground state (56 atoms, 2 k-points, 6,563 empty bands, 100 eV screening cutoff): 70 min on 32 vCPUs (Intel Xeon).", "Our DFT code, DD-RSH-CAM single point (56 atoms, 4 k-points): 14 min on 32 vCPUs (Intel Xeon).", "Our DFT code, DD-RSH-CAM's screened stand-in single point with band energies (56 atoms, 4 k-points, bands at 3 k-points): 22 min on 32 vCPUs (Intel Xeon).", "Our DFT code, r²SCAN single point (56 atoms, 6 k-points): 1.7 min on 4 vCPUs (Intel Xeon).", "Our DFT code, r²SCAN single point (56 atoms, 30 k-points): 59 s on 16 vCPUs (Intel Xeon).", "Our DFT code, r²SCAN single point with band energies, 5 runs (56 atoms): from 33 s (6 k-points, bands at 23 k-points) to 1.8 min (6 k-points, bands at 42 k-points) on 16 vCPUs, summing to 4.8 min.", "Our DFT code, HSE06 single point with band energies (56 atoms, 4 k-points, bands at 3 k-points): 17 min on 32 vCPUs (Intel Xeon).", "Our DFT code, r²SCAN DFPT Γ-point phonons, permittivity and Born charges with their ground state (56 atoms, 12 k-points, further k-points of its own for the field's response): 16 min on 16 vCPUs (Intel Xeon).", "pydefect, finite-size charge corrections, 16 runs: 2 to 8 s each on 4 vCPUs, summing to 46 s.", "Its runs, timed or not, include those on the perfect crystal, and the semilocal search for the defect's structures."]}}